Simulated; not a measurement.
{"formula": "Ba2MgC6O6N6", "space_group": "R-3", "property": "spin–orbit splittings at the band edges", "method": {"name": "r²SCAN with spin–orbit coupling", "program": "dft", "known_error": "In our tests on 11 semiconductors with no atom heavier than tellurium, r²SCAN's split-off energies were typically 5% under the measured ones (in Carrier and Wei, arXiv:cond-mat/0403409), while its gaps are usually too narrow, and its spin splittings have had only one test against measurement (Sakano et al., arXiv:1205.3005)."}, "notes": ["The bands, and so the gap, were made self-consistent with spin–orbit coupling, with no atom moved.", "The crystal has an inversion, which with time reversal keeps every level twofold, so no band's spins are split.", "Coordinates of k are in the reciprocal axes of the conventional cell.", "The remaining notes are on the crystal's structure and ground state.", "The gap in r²SCAN is typically 20 to 30% too narrow, by our tests."], "values": {"r²SCAN_gap_without_the_coupling_eV": 4.75, "r²SCAN_gap_with_the_coupling_eV": 4.75, "valence_top_at": "zone-boundary point k = (0, 0.5, 1)", "conduction_bottom_at": "zone-boundary point k = (0, 0.5, 1)", "valence_spin_splitting_meV": 0, "valence_spin_splitting_coefficient_α_eV_Å": 0, "conduction_spin_splitting_meV": 0, "conduction_spin_splitting_coefficient_α_eV_Å": 0}, "structure": {"cell": {"a": 6.986, "c": 16.979}, "sites": [["Ba", "6c", 0, 0, 0.2159], ["Mg", "3a", 0, 0, 0], ["C", "18f", 0.0583, 0.2121, 0.5897], ["O", "18f", 0.0265, 0.7771, 0.0778], ["N", "18f", 0.0595, 0.219, 0.4101]], "relaxed_in": "r²SCAN", "starting_structure": "a measured one from the Crystallography Open Database"}, "ground_state": {"method": "r²SCAN", "program": "dft", "energy_above_hull_meV_per_atom": 2, "magnetic_order": "none"}, "notes_on_the_results": {"notes": ["Without the coupling, neither edge is a threefold level that lies clear of the other bands, so no split-off energy is given."]}, "run_times": {"this_property": ["r²SCAN+SOC single point with band energies (21 atoms, 50 k-points, with a search for the band edges): 2.1 min on 16 vCPUs (AMD EPYC)."]}}